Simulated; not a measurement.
{"subject": "A step of wet etching: the Si–Cl bond of Si(SiH₃)₃–Cl, attacked in water by water, with 3 further water molecules", "context": "The cluster is a free molecule that stands for one site of silicon after a halogen's etch, with no lattice to hold it. The etchant is met in rinses and every aqueous bath. Clusters and etchants are crossed systematically, so this needn't be a workable etch, and one step's rate isn't a film's etch rate.", "cluster_smiles": "[SiH3][Si:1]([SiH3])([SiH3])[Cl:2]", "etchant_smiles": "[OH2:3]", "numbered_atoms": "1 is the centre, 2 leaves it, and 3 or an atom like it attacks. Protons on N, O, S and halogens are free to move, so the names are of the starting forms.", "total_charge": 0, "method": {"search": "A learned potential (OrbMol-v2), with a correction for the solvent that we fitted to DFT, searched at random for the complexes, intermediates and saddles, with protons passing directly or by way of the other molecules. It kept only paths on which the named etchant breaks the named bond, though a water may bind the centre too, and which leave the cluster's other bonds whole. So an attack by another of the molecules, on another bond or on a capping group may be faster. Most of that search ran on a quicker network that we taught to copy the potential, which then refined the lowest. All structures are closed shells, so no path by way of radicals, or of the solid's own electrons and holes, was searched.", "structures_and_vibrations": "B3LYP-D4 in PySCF, in a C-PCM continuum of water with SMD's radii (but at least 2 Å for metals), then converged the lowest candidates, followed each saddle downhill to both its ends by relaxations in short steps, and gave the vibrations, by differences of its forces. Its basis is def2-SVP on H to F, and def2-TZVP on heavier atoms without the main groups' f functions, with diffuse functions on N, chalcogens and halogens. Every structure, vibration and energy here is from DFT or beyond. ", "energies": "Final energies are single points by PySCF, in the def2-TZVPD basis with density fitting, in SMD's continuum of water at 25 °C, with SMD18's radii for Br and I and at least 2 Å for each metal. Elements past Kr have def2's scalar-relativistic core potentials, and there is no other relativity, no spin–orbit coupling and no counterpoise correction. The second continuum is C-PCM, with 1.2 times the van der Waals radii (1.32 Å for H, and at least 2.4 Å for metals) and no surface tensions. The values in a vacuum are on the same structures. There most ions with two or more negative charges don't bind their last electrons, which only the basis holds in. CCSD(T) is a composite estimate of its basis limit in a vacuum, with ωB97M-V's solvation energy added: Hartree–Fock in quadruple zeta, MP2's correlation extrapolated from triple and quadruple zeta (both by PySCF), and Psi4's DLPNO-CCSD(T) less its local MP2 in triple zeta, with its normal cut-offs, but for a tight one on pairs and looser ones on triples. The bases are jun-cc-pV(n+d)Z for H, B to F and Al to Cl, cc-pwCVnZ for the d block, and aug-cc-pwCVnZ less its highest diffuse shell for the heavier p block, with core potentials from Cu on. The d block's outer cores and the heavier p block's d shells are correlated, and other cores are frozen. On 14 small reactions of ours, the local approximation was 0.014 eV (0.6% of their mean size) from canonical CCSD(T) on average, and at most 0.04 eV (3%), and bound every complex a little too weakly.", "charges_and_bond_orders": "Charges, Wiberg's bond orders (both in intrinsic atomic orbitals) and frontier levels are ωB97M-V's in SMD. Atoms are numbered by their lines in that point's own structure, and angles are in degrees.", "free_energies": "A free energy adds to each method's energy the zero-point and thermal terms of a rigid rotor and harmonic oscillator, with Grimme's free-rotor entropy for soft modes, at 1 mol/L. Each state is the lowest arrangement that was found for it, with no symmetry number or entropy of conformers, so values are for one bond. Changes of conformer and of hydrogen bonds, the moves of protons away from an intermediate's centre or within the reactants' and products' complexes, and a metal's uptake of water are all taken to be fast.", "barriers_and_rates": "The barrier is the largest rise in free energy along the path, from the separate reactants, their complex, or any intermediate that is reached before that rise's top. B3LYP-D4, with estimated thermal terms, judges which minima off the path are so reached. But where such a minimum seemed deep enough to raise the barrier, and its way in lay within about 30 kJ/mol of that top, ωB97M-V at 25 °C settles it for all methods. Every method's barrier is along the path that is lowest by ωB97M-V, which needn't be its own lowest. Rates are Eyring's, with no tunnelling or recrossing. The continuum is that of pure water at 25 °C at every temperature, which is a rough stand-in for a hot or concentrated bath, and its own entropy is counted in the energy. Bringing molecules together costs a gas's entropy here, so a barrier from the separate reactants probably grows too fast with temperature, by roughly 15 kJ/mol in 100 K, and these rates give no reliable activation energy."}, "known_errors": "These calculations missed their check against measurements, in every method. On 31 measured rates of molecules in water, ωB97M-V's barriers are 13 kJ/mol (17%) off on average, which is over a hundredfold in rate. It orders 49 of 53 clearly different pairs of molecules' rates rightly, but its differences are about as far off as the measured ones are large. Against 19 etch rates of Si, Ge and their compounds, each taken as one site's barrier, it's 27 kJ/mol (30%) off, and orders only 16 of 21 clear pairs rightly, so it doesn't predict selectivities. Its 22 activation energies are 30 kJ/mol (51%) too low on average. No molecule tested an oxidation, fluoride's attack on Si, or any bond of Si or Ge but Si–O, and nothing tested HfO₂, ZrO₂, a low-k film or any III–V compound but AlN. In our own tests, three new searches in place of the one, with an earlier and less thorough way of following them up, moved 102 barriers by 4 kJ/mol (6%) on average, 13 of them by over 10, and by at most 26. Converging and vibrating the structures again in a triple-zeta basis on every atom moved 21 smaller cases' barriers by 1.2 kJ/mol (1.4%) on average, and by at most 4. The forces leave out the grid's response. Adding it, on a finer grid, moved 34 structures' free energies by 0.3 kJ/mol on average (0.4% of a typical barrier), and by at most 3.", "separate_reactants": {"about": "The zero of every level is the cluster alone at 1 mol/L, and the etchant together with its waters at 13.8 mol/L, which is pure water's 55.3 shared among such clusters, each in the continuum.", "cluster": {"centre": "Si2", "centre's_charge": 0.22, "centre's_neighbours": [{"atoms": "Si2–Cl5", "group": "Cl, which leaves", "length_ang": 2.128, "bond_order": 0.82, "charge": -0.38, "hydrogen_bonds_accepted": 0}, {"atoms": "Si2–Si1", "group": "SiH₃", "length_ang": 2.348, "bond_order": 0.97, "charge": 0.42, "angle_from_the_leaving_atom": 107}, {"atoms": "Si2–Si3", "group": "SiH₃", "length_ang": 2.348, "bond_order": 0.97, "charge": 0.41, "angle_from_the_leaving_atom": 106}, {"atoms": "Si2–Si4", "group": "SiH₃", "length_ang": 2.348, "bond_order": 0.97, "charge": 0.42, "angle_from_the_leaving_atom": 107}], "highest_filled_eV": -9.617, "lowest_empty_eV": 0.582}, "etchant_with_its_waters": {"molecules": "4 H₂O", "highest_filled_eV": -11.552}}, "mechanism": "associative: the centre takes a new group, and the bond breaks afterwards", "lowest_path_found": [{"point": "the reactants' complex", "molecules": "Si₄H₉Cl + 4 H₂O", "free_energy_at_25_C_kJ_per_mol": {"ωB97M-V": 19.3, "PBE0-D3(BJ)": 23.7, "r²SCAN-D4": 22.4, "LC-ωPBE-D3(BJ)": 21.1, "CCSD(T)": 26.3, "ωB97M-V in C-PCM": 22.6}, "energy_without_thermal_terms_by_ωB97M-V_kJ_per_mol": -29.1, "centre": "Si2", "centre's_charge": 0.23, "centre's_neighbours": [{"atoms": "Si2–Cl5", "group": "Cl, which leaves", "length_ang": 2.164, "bond_order": 0.76, "charge": -0.42, "hydrogen_bonds_accepted": 0}, {"atoms": "Si2–Si1", "group": "SiH₃", "length_ang": 2.348, "bond_order": 0.97, "charge": 0.42, "angle_from_the_leaving_atom": 105}, {"atoms": "Si2–Si3", "group": "SiH₃", "length_ang": 2.349, "bond_order": 0.97, "charge": 0.42, "angle_from_the_leaving_atom": 104}, {"atoms": "Si2–Si4", "group": "SiH₃", "length_ang": 2.347, "bond_order": 0.98, "charge": 0.42, "angle_from_the_leaving_atom": 100}]}, {"point": "held point 1", "what": "No lower saddle was found for this part, in which Si2–O9 forms. In its place this is the structure relaxed with Si2–O9 held apart, from which DFT falls to the bonded side when it's let go.", "force_left_on_that_bond_eV_per_ang": 0.1, "free_energy_at_25_C_kJ_per_mol": {"ωB97M-V": 23.3, "PBE0-D3(BJ)": 28.2, "r²SCAN-D4": 27.2, "LC-ωPBE-D3(BJ)": 25.4, "CCSD(T)": 26.9, "ωB97M-V in C-PCM": 28.7}, "energy_without_thermal_terms_by_ωB97M-V_kJ_per_mol": -17.8, "centre": "Si2", "centre's_charge": 0.23, "centre's_neighbours": [{"atoms": "Si2–Cl5", "group": "Cl, which leaves", "length_ang": 2.144, "bond_order": 0.79, "charge": -0.39, "hydrogen_bonds_accepted": 0}, {"atoms": "Si2–Si1", "group": "SiH₃", "length_ang": 2.354, "bond_order": 0.96, "charge": 0.43, "angle_from_the_leaving_atom": 106}, {"atoms": "Si2–Si3", "group": "SiH₃", "length_ang": 2.347, "bond_order": 0.97, "charge": 0.42, "angle_from_the_leaving_atom": 103}, {"atoms": "Si2–Si4", "group": "SiH₃", "length_ang": 2.347, "bond_order": 0.97, "charge": 0.41, "angle_from_the_leaving_atom": 103}, {"atoms": "Si2–O9", "group": "OH₂", "length_ang": 3.367, "bond_order": 0, "charge": -0.83, "hydrogen_bonds_accepted": 0, "angle_from_the_leaving_atom": 171}], "other_imaginary_modes_counted_as_real_per_cm": ["19i"]}, {"point": "intermediate 1", "what": "an adduct", "molecules": "Si₄H₁₁OCl + 3 H₂O", "free_energy_at_25_C_kJ_per_mol": {"ωB97M-V": 19.6, "PBE0-D3(BJ)": 25.1, "r²SCAN-D4": 22.6, "LC-ωPBE-D3(BJ)": 24.6, "CCSD(T)": 30.2, "ωB97M-V in C-PCM": 18.5}, "energy_without_thermal_terms_by_ωB97M-V_kJ_per_mol": -33.6, "centre": "Si2", "centre's_charge": 0.34, "centre's_neighbours": [{"atoms": "Si2–Cl5", "group": "Cl, which leaves", "length_ang": 2.58, "bond_order": 0.33, "charge": -0.66, "hydrogen_bonds_accepted": 0}, {"atoms": "Si2–Si1", "group": "SiH₃", "length_ang": 2.337, "bond_order": 0.98, "charge": 0.42, "angle_from_the_leaving_atom": 83}, {"atoms": "Si2–Si3", "group": "SiH₃", "length_ang": 2.337, "bond_order": 0.98, "charge": 0.42, "angle_from_the_leaving_atom": 83}, {"atoms": "Si2–Si4", "group": "SiH₃", "length_ang": 2.34, "bond_order": 0.97, "charge": 0.41, "angle_from_the_leaving_atom": 83}, {"atoms": "Si2–O6", "group": "OH₂", "length_ang": 1.89, "bond_order": 0.43, "charge": -0.73, "hydrogen_bonds_accepted": 0, "angle_from_the_leaving_atom": 178}]}, {"point": "saddle 1", "what": "Between the two ends of its descents, Si2–Cl5 breaks and H25 moves from O9 to O6.", "unstable_mode_per_cm": "234i", "that_mode_mostly_changes": ["O6–H25", "O9–H25"], "free_energy_at_25_C_kJ_per_mol": {"ωB97M-V": 24.9, "PBE0-D3(BJ)": 27.9, "r²SCAN-D4": 26.2, "LC-ωPBE-D3(BJ)": 26.0, "CCSD(T)": 39.2, "ωB97M-V in C-PCM": 28.9}, "energy_without_thermal_terms_by_ωB97M-V_kJ_per_mol": -20.7, "centre": "Si2", "centre's_charge": 0.36, "centre's_neighbours": [{"atoms": "Si2–Cl5", "group": "Cl, which leaves", "length_ang": 2.64, "bond_order": 0.29, "charge": -0.68, "hydrogen_bonds_accepted": 0}, {"atoms": "Si2–Si1", "group": "SiH₃", "length_ang": 2.339, "bond_order": 0.97, "charge": 0.4, "angle_from_the_leaving_atom": 81}, {"atoms": "Si2–Si3", "group": "SiH₃", "length_ang": 2.338, "bond_order": 0.98, "charge": 0.42, "angle_from_the_leaving_atom": 81}, {"atoms": "Si2–Si4", "group": "SiH₃", "length_ang": 2.337, "bond_order": 0.98, "charge": 0.42, "angle_from_the_leaving_atom": 82}, {"atoms": "Si2–O9", "group": "OH₂", "length_ang": 1.861, "bond_order": 0.46, "charge": -0.75, "hydrogen_bonds_accepted": 0, "angle_from_the_leaving_atom": 178}], "other_changing_bonds": [{"atoms": "O6–H25", "length_ang": 1.297, "bond_order": 0.34}, {"atoms": "O9–H25", "length_ang": 1.133, "bond_order": 0.5}], "other_imaginary_modes_counted_as_real_per_cm": ["73i"]}, {"point": "the products' complex", "molecules": "Si₄H₁₀O + Cl⁻ + H₃O⁺ + 2 H₂O", "free_energy_at_25_C_kJ_per_mol": {"ωB97M-V": 11.9, "PBE0-D3(BJ)": 4.4, "r²SCAN-D4": 0.5, "LC-ωPBE-D3(BJ)": 11.2, "CCSD(T)": 19.4, "ωB97M-V in C-PCM": 16.0}, "energy_without_thermal_terms_by_ωB97M-V_kJ_per_mol": -35.5, "centre": "Si2", "centre's_charge": 0.48, "centre's_neighbours": [{"atoms": "Si2–Cl5", "group": "Cl, which leaves", "length_ang": 4.012, "bond_order": 0, "charge": -0.78, "hydrogen_bonds_accepted": 2}, {"atoms": "Si2–Si1", "group": "SiH₃", "length_ang": 2.349, "bond_order": 0.98, "charge": 0.39}, {"atoms": "Si2–Si3", "group": "SiH₃", "length_ang": 2.355, "bond_order": 0.96, "charge": 0.36}, {"atoms": "Si2–Si4", "group": "SiH₃", "length_ang": 2.353, "bond_order": 0.96, "charge": 0.38}, {"atoms": "Si2–O8", "group": "OH", "length_ang": 1.688, "bond_order": 0.72, "charge": -0.86, "hydrogen_bonds_accepted": 1}]}], "barrier": {"at_25_C_kJ_per_mol": {"ωB97M-V": 24.9, "PBE0-D3(BJ)": 28.2, "r²SCAN-D4": 27.2, "LC-ωPBE-D3(BJ)": 26.0, "CCSD(T)": 39.2, "ωB97M-V in C-PCM": 28.9}, "range_over_the_methods_kJ_per_mol": 14.3, "that_range_as_percent_of_ωB97M-V's_barrier": 57, "by_ωB97M-V_it_runs": "from the separate reactants to saddle 1", "its_parts_by_ωB97M-V_kJ_per_mol": {"energy_in_a_vacuum": 41.4, "the_continuum": -62.1, "zero_point_energy": 0.3, "thermal_enthalpy": 0.0, "minus_T_times_entropy": 45.3}, "the_same_rise_by_the_structures'_B3LYP-D4_kJ_per_mol": 37.2}, "rates": [{"celsius": 25, "barrier_by_ωB97M-V_kJ_per_mol": 24.9, "log10_of_the_rate_per_second_in_pure_water": {"ωB97M-V": 8.4, "PBE0-D3(BJ)": 7.9, "r²SCAN-D4": 8.0, "LC-ωPBE-D3(BJ)": 8.2, "CCSD(T)": 5.9, "ωB97M-V in C-PCM": 7.7}}, {"celsius": 80, "barrier_by_ωB97M-V_kJ_per_mol": 33.7, "log10_of_the_rate_per_second_in_pure_water": {"ωB97M-V": 7.9, "PBE0-D3(BJ)": 7.4, "r²SCAN-D4": 7.7, "LC-ωPBE-D3(BJ)": 7.7, "CCSD(T)": 5.8, "ωB97M-V in C-PCM": 7.3}}, {"celsius": 160, "barrier_by_ωB97M-V_kJ_per_mol": 46.5, "log10_of_the_rate_per_second_in_pure_water": {"ωB97M-V": 7.3, "PBE0-D3(BJ)": 7.0, "r²SCAN-D4": 7.2, "LC-ωPBE-D3(BJ)": 7.2, "CCSD(T)": 5.6, "ωB97M-V in C-PCM": 6.9}}], "net_reaction": {"about": "That bond's reaction with the neutral reagent, between separate molecules in the continuum with no explicit water, each at 1 mol/L but for water, which is pure. Against eight measured equilibria, ωB97M-V's net reactions are 28 kJ/mol (109%) too favourable for the four in which HF replaces a borate's OH, and 6 (47%) off on average for the rest.", "smiles": "O + [SiH3][Si]([SiH3])([SiH3])Cl >> Cl + O[Si]([SiH3])([SiH3])[SiH3]", "free_energy_at_25_C_kJ_per_mol": {"ωB97M-V": 22.1, "PBE0-D3(BJ)": 27.0, "r²SCAN-D4": 20.6, "LC-ωPBE-D3(BJ)": 23.1, "CCSD(T)": 24.1, "ωB97M-V in C-PCM": 15.8}, "energy_without_thermal_terms_by_ωB97M-V_kJ_per_mol": 36.6}, "other_saddles_or_held_points": {"about": "These are the structures' own B3LYP-D4 energies, with no thermal terms, above the reactants' complex. None is on the paths above.", "list": [{"between": ["the reactants' complex", "the products' complex"], "is_a_saddle": true, "energy_kJ_per_mol": 12.7, "changing_bonds_ang": ["Si–Cl 2.64", "Si–O 1.86", "O–H 1.20", "O–H 1.22"]}]}, "starts_in_the_search": 11900, "series": ["Si–Cl, with H or SiH₃ on the centre, in which what changes is the number of SiH₃ groups on the centre", "Si(SiH₃)₃–Cl with each etchant"], "structures_ang": {"the separate cluster": ["Si 0.657 1.879 1.065", "Si -0.379 0.236 -0.254", "Si 1.070 -0.647 -1.876", "Si -1.388 -1.443 1.040", "Cl -1.948 1.209 -1.313", "H -0.328 2.460 2.014", "H 1.196 2.957 0.197", "H 1.770 1.257 1.828", "H 1.616 0.451 -2.715", "H 2.188 -1.349 -1.195", "H 0.336 -1.608 -2.739", "H -2.103 -2.399 0.157", "H -0.334 -2.166 1.799", "H -2.352 -0.836 1.992"], "the reactants' complex": ["Si 0.550 2.226 2.005", "Si 0.901 -0.093 1.899", "Si -0.958 -1.417 2.455", "Si 2.091 -0.817 0.011", "Cl 2.343 -0.513 3.458", "O -0.343 -0.404 -3.714", "O -1.088 0.472 -0.014", "O -1.474 -1.756 -1.602", "O -0.239 1.866 -2.175", "H 1.437 2.826 3.038", "H 0.862 2.859 0.698", "H -0.860 2.528 2.363", "H -0.725 -2.084 3.763", "H -1.171 -2.466 1.425", "H -2.187 -0.589 2.559", "H 3.417 -0.144 0.005", "H 2.313 -2.284 0.117", "H 1.399 -0.526 -1.265", "H -0.980 -0.379 -4.444", "H -0.229 1.105 -2.809", "H -1.374 -1.018 -0.954", "H -1.912 0.876 0.295", "H -0.922 -2.471 -1.252", "H -0.764 -0.973 -3.021", "H 0.689 2.129 -2.079", "H -0.777 1.047 -0.763"], "held point 1": ["Si -2.324 -0.636 -1.784", "Si -1.710 -1.362 0.369", "Si -2.427 0.053 2.100", "Si 0.520 -2.073 0.530", "Cl -2.815 -3.163 0.733", "O 1.920 0.610 -2.143", "O 3.409 1.225 0.141", "O 1.240 1.806 1.740", "O -0.299 1.534 -0.609", "H -3.071 0.645 -1.726", "H -3.216 -1.668 -2.380", "H -1.137 -0.488 -2.661", "H -3.909 0.157 2.037", "H -2.048 -0.544 3.408", "H -1.839 1.409 1.994", "H 0.730 -2.709 1.857", "H 1.474 -0.952 0.369", "H 0.772 -3.085 -0.529", "H 2.119 1.069 -2.974", "H 1.919 -0.333 -2.370", "H 3.986 1.981 -0.046", "H 2.959 1.027 -0.712", "H 1.121 1.061 2.349", "H 2.070 1.599 1.244", "H 0.409 1.202 -1.197", "H 0.147 1.633 0.260"], "intermediate 1": ["Si -2.346 -2.108 0.259", "Si -0.858 -0.749 -0.925", "Si 0.431 -1.699 -2.628", "Si -1.279 1.552 -1.009", "Cl -2.712 -0.824 -2.718", "O 0.504 -0.759 0.385", "O -0.083 0.388 2.623", "O 1.797 2.342 2.041", "O 2.539 0.752 -0.105", "H -1.804 -2.471 1.601", "H -3.640 -1.410 0.468", "H -2.595 -3.371 -0.483", "H 1.835 -1.933 -2.183", "H -0.137 -3.010 -3.037", "H 0.476 -0.804 -3.812", "H -1.023 2.082 -2.373", "H -0.405 2.305 -0.063", "H -2.689 1.842 -0.642", "H 0.242 -0.400 1.303", "H 1.352 -0.245 0.149", "H 0.146 -0.100 3.428", "H 0.571 1.125 2.560", "H 1.396 3.183 1.769", "H 2.458 2.582 2.710", "H 3.411 0.350 0.033", "H 2.412 1.379 0.647"], "saddle 1": ["Si -2.188 1.035 -1.042", "Si -1.143 -0.786 -0.012", "Si 0.850 -1.582 -0.940", "Si -2.504 -2.320 1.110", "Cl -2.142 -2.025 -2.118", "O 1.327 1.732 1.086", "O 1.334 2.376 -1.536", "O 3.671 0.525 1.656", "O -0.389 0.055 1.466", "H -1.644 1.271 -2.404", "H -1.977 2.286 -0.254", "H -3.654 0.818 -1.143", "H 0.815 -3.060 -1.076", "H 2.028 -1.239 -0.094", "H 1.074 -0.975 -2.278", "H -2.074 -3.712 0.818", "H -2.423 -2.125 2.588", "H -3.926 -2.158 0.715", "H 2.214 1.322 1.275", "H 1.326 1.967 0.119", "H 1.211 1.621 -2.133", "H 0.626 2.995 -1.774", "H 3.710 -0.273 1.104", "H 4.466 1.029 1.416", "H 0.408 0.842 1.299", "H -0.996 0.383 2.151"], "the products' complex": ["Si 0.862 -0.795 -2.582", "Si 0.197 0.857 -1.050", "Si 1.864 1.139 0.590", "Si -0.170 2.893 -2.170", "Cl -2.229 1.960 1.949", "O -2.115 -0.907 3.115", "O 0.958 -3.002 1.046", "O -1.235 0.299 -0.350", "O -1.397 -1.960 0.906", "H -0.192 -1.018 -3.607", "H 1.131 -2.086 -1.894", "H 2.107 -0.349 -3.261", "H 1.977 -0.082 1.432", "H 1.574 2.297 1.476", "H 3.173 1.375 -0.078", "H -1.207 2.741 -3.225", "H 1.101 3.329 -2.808", "H -0.612 3.950 -1.221", "H -2.156 0.049 2.846", "H -1.322 -1.123 0.331", "H 1.582 -2.358 1.420", "H 1.286 -3.165 0.146", "H -1.618 0.882 0.372", "H -1.663 -1.606 1.842", "H -0.461 -2.369 0.968", "H -1.436 -0.950 3.807"]}, "run_times": ["search by a learned potential (OrbMol-v2) plus a model of solvation (26 atoms): 815 s on 32 vCPUs (AMD EPYC).", "convergence of saddles, with the descents to their ends, by B3LYP-D4 in C-PCM water, in PySCF, 6 runs (26 atoms): 327 to 1,475 s each on 8 vCPUs (AMD EPYC, Intel Xeon).", "relaxation of the lowest candidates by B3LYP-D4 in C-PCM water, in PySCF, 3 runs (26 atoms): 417 to 580 s each on 8 vCPUs (AMD EPYC).", "vibrations by B3LYP-D4 in C-PCM water, in PySCF, 7 runs (14 to 26 atoms): 125 to 1,120 s each on 16 vCPUs (AMD EPYC).", "search by a learned potential (OrbMol-v2) plus a model of solvation, 3 runs (12 to 15 atoms): 21 to 287 s each on 16 vCPUs (AMD EPYC).", "relaxation of the lowest candidates by B3LYP-D4 in C-PCM water, in PySCF, 5 runs (2 to 15 atoms): 16 to 133 s each on 4 vCPUs (AMD EPYC).", "vibrations by B3LYP-D4 in C-PCM water, in PySCF, 3 runs (2 to 12 atoms): 7 to 235 s each on 4 vCPUs (AMD EPYC, Intel Xeon).", "search by a learned potential (OrbMol-v2) plus a model of solvation, 2 runs (2 to 3 atoms): 9 to 10 s each on 4 vCPUs (AMD EPYC).", "def2-TZVPD single points in PySCF, in four functionals in SMD water, and in ωB97M-V also in C-PCM and a vacuum, 10 runs (2 to 26 atoms): 9 to 666 s each on 4 vCPUs (AMD EPYC)."]}